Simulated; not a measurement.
{"formula": "TiPt", "space_group": "Pmma", "property": "relaxed structure and ground state", "method": {"name": "r²SCAN0", "program": "dft", "in_general": "The crystal is relaxed with density functional theory in a plane-wave PAW code, using r²SCAN0, a hybrid of r²SCAN with a quarter of exact exchange, with spin. DFT starts from a learned potential's guess (PET-MAD or PET-OMat) where that lies near the starting structure, and from the starting structure too where the guess goes far. A few collinear magnetic orders are tried wherever a moment survives, and the relaxation keeps the starting symmetry unless such an order lowers it. All this is at 0 K, for perfectly ordered crystals, without zero-point energy, spin–orbit coupling, a Hubbard U or long-range dispersion forces. Here r²SCAN relaxes each crystal first and searches its magnetic orders. r²SCAN0 then relaxes it again on a coarser k-mesh, and its energy is corrected to the usual mesh by the change that r²SCAN shows between the two. In HSE06, where we tested it, that leaves an error of about 2 meV per atom in an insulator, and up to 20 in a metal. Where both functionals give a crystal no moments and a gap of over 0.15 eV, and r²SCAN shows that the coarser mesh displaces its structure, that is corrected in the same way.", "caveats": ["In a magnetic alloy or element, r²SCAN0 has several states of the d orbitals, and one of lower symmetry may lie below this one. In our tests in HSE06 one did in four of eight such metals, by 0.04 to 0.21 eV per atom. Opposed spins can themselves lower the symmetry and reach such a state, so the difference between the two orders may be off by as much."]}, "notes": ["In a magnetic alloy or element, r²SCAN0 has several states of the d orbitals, and one of lower symmetry may lie below this one. In our tests in HSE06 one did in four of eight such metals, by 0.04 to 0.21 eV per atom. Opposed spins can themselves lower the symmetry and reach such a state, so the difference between the two orders may be off by as much.", "r²SCAN0 began from r²SCAN's result, and ran on a coarser k-mesh. Its energy is corrected to the usual mesh by the change that r²SCAN shows between the two, which in a metal leaves it uncertain by 5 to 20 meV per atom."], "values": {"volume_Å3_per_atom": 15.24, "density_g_per_cm3": 13.24, "formation_energy_eV_per_atom": -1.094, "band_gap_eV": 0.0, "magnetic_order": "ferrimagnetic", "net_spin_moment_μB_per_formula_unit": 0.04, "largest_atomic_spin_moment_μB": 0.47}, "structure": {"cell": {"a": 4.573, "b": 2.75, "c": 4.846}, "sites": [["Ti", "2e", 0.25, 0, 0.2011], ["Pt", "2f", 0.25, 0.5, 0.6854]], "relaxed_in": "r²SCAN0", "starting_structure": "a calculated one from the Materials Project", "before_relaxation": {"space_group": "Pmma", "cell": {"a": 4.6, "b": 2.768, "c": 4.85}, "sites": [["Ti", "2e", 0.25, 0, 0.1988], ["Pt", "2f", 0.25, 0.5, 0.6878]]}}, "notes_on_the_results": {"notes": ["Relaxed TiPt: space group Pmma, 4 atoms in the primitive cell, 15.24 Å³ per atom, 13.24 g/cm³", "Neighbours: Ti has 8 Pt (6 at 2.72 and 2 at 2.85 Å) and 4 Ti (2 at 2.75 and 2 at 3.00 Å) [anticuboctahedron]. Pt has 8 Ti (6 at 2.72 and 2 at 2.85 Å) and 4 Pt (2 at 2.75 and 2 at 2.91 Å) [anticuboctahedron].", "Formation energy: −1.094 eV per atom, from ω-Ti (space group P6/mmm, ferrimagnetic in the lowest state that our search found in r²SCAN0, unlike the real metal; r²SCAN0 puts this form 99 meV per atom lower than hcp Ti) and fcc Pt (space group Fm-3m, ferromagnetic in the lowest state that our search found in r²SCAN0, unlike the real metal).", "Magnetism: undecided, since r²SCAN0 can't rank its best parallel and opposed orders. The results here are for the one that is ferrimagnetic, with a net moment of 0.04 μB per formula unit (μ₀M = 0.014 T). Spins are parallel out to 3.00 Å, and opposed in all of the Ti–Ti pairs at 3.69 Å and in none at 4.07 Å. The moments within atomic spheres, whose radii are about 0.4 of each atom's shortest bond and so grow with it, are Ti 0.47 and −0.42 μB. r²SCAN searched the magnetic orders from 13 collinear starts, and its best with opposed spins was then relaxed in r²SCAN0, as were parallel spins. In r²SCAN0 it lies 5.0 meV per Ti below them, give or take 40 on these k-meshes, which is too little to rank them. The order that can't be ranked against this one has a net moment. In r²SCAN itself, the best order with opposed spins lies 3.2 meV per Ti below parallel spins.", "r²SCAN had relaxed the crystal to 15.46 Å³ per atom.", "Band gap (r²SCAN0): none, so it is a metal."], "on_the_method": {"caveats": ["Its ground state is ferrimagnetic by opposed spins, unequal in size or number, on sites that are all alike in the starting structure."]}}, "run_times": {"this_calculation": ["r²SCAN single point, 17 runs: from 5 s (4 atoms, 540 k-points, spin-polarised, light settings) to 57 s (8 atoms, 1,700 k-points, spin-polarised) on 4 vCPUs, summing to 4.9 min.", "r²SCAN single point, 9 runs (spin-polarised): from 7 s (8 atoms, 256 k-points, light settings) to 32 s (4 atoms, 3,400 k-points) on 16 vCPUs, summing to 2.5 min.", "r²SCAN relaxation, 5 runs (spin-polarised): from 7 s (8 atoms, 324 k-points, 5 steps) to 38 s (4 atoms, 3,400 k-points, 6 steps) on 16 vCPUs, summing to 92 s.", "r²SCAN0 single point, 3 runs (spin-polarised): from 5.8 min (4 atoms, 432 k-points) to 27 min (8 atoms, 216 k-points) on 16 vCPUs, summing to 46 min.", "r²SCAN0 relaxation, 2 runs (spin-polarised): 8.4 min (4 atoms, 432 k-points, 5 steps) and 37 min (8 atoms, 216 k-points, 6 steps) on 16 vCPUs.", "Together these used 26 vCPU-hours."]}}